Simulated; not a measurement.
{"formula": "BaGdAuSe3", "space_group": "Cmcm", "property": "electronic permittivity and Born charges", "method": {"name": "HSE06 perturbation theory, with the ions held, on the structure from r²SCAN+rVV10, in its magnetic order and averaged over that order's domains", "program": "dft", "known_error": "In our tests of HSE06 on 15 magnetic insulators, beside four in which it gave no value or didn't finish, the electronic permittivity was typically 6% from the measured one, and no crystal's mean error was much over 10%, except in two compounds of Eu, whose values were 20 and 51% too high."}, "notes": ["The indices and the reflectance, at normal incidence, hold well below the gap and above the vibrations, and the polarisability is by Clausius and Mossotti's relation. A single permittivity is a mean over directions, and the single index and the reflectance follow from the mean electronic permittivity. The principal indices are listed lowest first, and the birefringence is their spread.", "Tensors have x along a and y in the plane of a and b, and a Born tensor is that of the atom at its site's listed position, with a row for each direction of the field. An element's sites are numbered in the structure's order.", "The structure's stability wasn't tested in HSE06.", "The values leave out spin–orbit coupling.", "The remaining notes are on the crystal's structure and ground state.", "The gap in r²SCAN+rVV10 is typically 20 to 30% too narrow, by our tests.", "r²SCAN+rVV10 can choose the wrong magnetic order, or give one to a crystal that really has none."], "caution": "Some of these results are doubtful; see the notes after them.", "structure": {"cell": {"a": 4.235, "b": 14.117, "c": 10.712}, "sites": [["Ba", "4c", 0, 0.2484, 0.25], ["Gd", "4a", 0, 0, 0], ["Au", "4c", 0, 0.5356, 0.25], ["Se", "4c", 0, 0.9208, 0.25], ["Se", "8f", 0, 0.3607, 0.5507]], "relaxed_in": "r²SCAN+rVV10", "starting_structure": "a measured one from the Crystallography Open Database"}, "values": {"electronic_permittivity": 7.03, "refractive_index": 2.65, "principal_refractive_indices": [2.542, 2.704, 2.706], "birefringence": 0.164, "reflectance_below_the_gap": 0.205, "electronic_polarisability_Å3_per_formula_unit": 25.5, "electronic_permittivity_tensor": [[7.32, 0, 0], [0, 6.46, 0], [0, 0, 7.31]], "born_charges_e": [{"site": "Ba", "mean": 3.03, "tensor": [[2.68, 0, 0], [0, 3.7, 0], [0, 0, 2.72]]}, {"site": "Gd", "mean": 3.78, "tensor": [[4.4, 0, 0], [0, 2.38, 0.33], [0, 0.36, 4.57]]}, {"site": "Au", "mean": 0.67, "tensor": [[0.81, 0, 0], [0, 0.63, 0], [0, 0, 0.57]]}, {"site": "Se1", "mean": -2.59, "tensor": [[-2.51, 0, 0], [0, -2.19, 0], [0, 0, -3.08]]}, {"site": "Se2", "mean": -2.44, "tensor": [[-2.69, 0, 0], [0, -2.26, 0.16], [0, 0.23, -2.39]]}]}, "ground_state": {"method": "r²SCAN+rVV10", "program": "dft", "energy_above_hull_meV_per_atom": 3, "magnetic_order": "antiferromagnetic"}, "notes_on_the_results": {"notes": ["Those differ slightly, which adds to the error of any difference between the runs, and can by itself fail a check.", "The field's first k-mesh was too coarse, so HSE06's response is from a finer one."]}, "run_times": {"this_property": ["HSE06 single point (24 atoms, 8 k-points, spin-polarised): 66 s on 16 vCPUs (AMD EPYC).", "HSE06 DFPT permittivity and Born charges with their ground state (24 atoms, 8 k-points, spin-polarised): 64 min on 32 vCPUs (AMD EPYC).", "PBEsol single point (24 atoms, 20 k-points, spin-polarised): 43 s on 4 vCPUs (AMD EPYC).", "PBEsol single point (24 atoms, 60 k-points, spin-polarised): 29 s on 16 vCPUs (AMD EPYC).", "PBEsol single point with band energies, 2 runs (24 atoms, 60 k-points, spin-polarised): 35 s (bands at 10 k-points) and 1.7 min (bands at 89 k-points) on 16 vCPUs (AMD EPYC).", "HSE06 DFPT permittivity and Born charges with their ground state (24 atoms, 36 k-points, further k-points of its own for the field's response, spin-polarised): 2.2 h on 32 vCPUs (AMD EPYC).", "Together these used 107 vCPU-hours."]}}